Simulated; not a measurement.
{"formula": "Cs3RbK2Bi2", "space_group": "P3m1", "property": "refractive index and optical absorption", "method": {"name": "r²SCAN with spin–orbit coupling, by independent particles, with the shift that would give HSE06's gap without the coupling, and without excitons, local fields or phonons", "program": "dft"}, "notes": ["Optical spectrum by independent particles, in the DFT code with r²SCAN and spin–orbit coupling, on the structure that r²SCAN+rVV10 relaxed, without excitons, local fields or phonons. Each transition is smeared by 0.1 eV, which limits how well an onset is placed.", "The remaining notes are on the crystal's structure and ground state.", "Without spin–orbit coupling, the gap in r²SCAN+rVV10 of a compound of Pb, Bi or Po can be far wider than the real one, as it is in PbTe and Bi₂Te₃.", "With spin–orbit coupling a gap in r²SCAN+rVV10 is usually too narrow, so it needn't be nearer the real one than the gap without."], "caution": "Some of these results are doubtful; see the notes after them.", "values": {"refractive_index_at_589_nm": null, "onset_of_direct_absorption_at_1_per_μm_eV": null}, "structure": {"cell": {"a": 6.277, "c": 11.902}, "sites": [["Cs", "1a", 0, 0, 0], ["Cs", "1a", 0, 0, 0.3307], ["Cs", "1b", "1/3", "2/3", 0.5007], ["Rb", "1b", "1/3", "2/3", 0.8326], ["K", "1c", "2/3", "1/3", 0.1581], ["K", "1c", "2/3", "1/3", 0.6725], ["Bi", "1a", 0, 0, 0.6694], ["Bi", "1b", "1/3", "2/3", 0.1616]], "relaxed_in": "r²SCAN+rVV10", "starting_structure": "a calculated one from the Open Quantum Materials Database"}, "ground_state": {"method": "r²SCAN+rVV10", "program": "dft", "energy_above_hull_meV_per_atom": 20, "magnetic_order": "none"}, "notes_on_the_results": {"notes": ["Since the unshifted direct gap with the coupling is so narrow, none of the figures in these notes is given as a value.", "Every transition is moved up by 0.10 eV, which without the coupling would make the least direct gap 0.58 eV, as in HSE06. The coupling narrows r²SCAN's least direct gap by 0.40 eV, to 0.08 eV, which the shift makes 0.18 eV. The band gap is taken as 0.18 eV too, since the change in r²SCAN's would leave the one in HSE06 at 0.19 eV, above that direct gap.", "Averaged over polarisations, absorption reaches 1 per μm (10⁴ cm⁻¹) at 0.50 eV, which is 0.32 eV above the band gap of 0.18 eV, and 10 per μm at 1.34 eV. At 589 nm (2.10 eV) it is 25 per μm. Direct absorption that is under 1 per μm, but can still matter in a thick piece, begins at the least direct gap of 0.18 eV. The value at 589 nm is rough: near that height above the edge, a sum on this k-mesh without the coupling is up to 30% off the converged absorption. The absorption that is given below without the coupling is the converged one.", "Some polarisation reaches 1 per μm at 0.44 eV, and at 0.54 eV all of them do, a spread of 0.09 eV. By axis, it is first reached at 0.54 eV across c and 0.44 eV along c.", "Up to 7 eV, the mean ε₂, smoothed by 0.1 eV, has peaks of 8.6 at 1.5 eV and 8.4 at 3.0 eV.", "With the ions held, the mean permittivity is 8.65 in the static limit, for a long-wave index of 2.94 and a birefringence of 0.114. At 589 nm the mean refractive index is 1.86 (1.80 across c and 1.98 along c), with a birefringence of 0.180. That photon's energy lies above the direct gap, so the index there is the real part of a complex one, and can change fast with the wavelength. The mean index doesn't rise from 656 nm to 486, where it is 2.71 and 2.45, so it has no Abbe number.", "Sunlight (AM1.5G) offers 69.0 mA/cm² above the band gap of 0.18 eV, of which a film 500 nm thick on a mirror, with no reflection at its front, absorbs 65.3. With only the radiative loss of a perfect absorber with that gap, the film's efficiency would be 1.0%.", "Without the coupling, by the same functional and shift, absorption would reach 1 per μm at 0.81 eV, which is 0.35 eV above its band gap of 0.46 eV; the spread between polarisations would be 0.15 eV; at 589 nm the absorption would be 27 per μm and the index 1.98; the film's efficiency would be 10.5%.", "The shift exceeds the unshifted direct gap with the coupling, so the strength of the absorption near the edge is uncertain. The coupling could be strong enough here to have inverted the bands, which this crystal's symmetry wouldn't show. If it has, this isn't an ordinary insulator's spectrum. With the coupling the unshifted direct gap is under 0.15 eV. In this sum one k-point at so narrow a gap stands for its whole cell of the mesh, or is missed, so the absorption near the edge and the permittivity can be out several times over.", "The remaining notes are on the crystal's structure and ground state.", "Spin–orbit coupling takes the ground state's density of states at the Fermi level from 0.00 to 0.22 per eV per atom."], "on_the_method": {"known_error": "Our tests don't cover a spectrum that fails its checks."}}, "run_times": {"this_property": ["r²SCAN single point, 2 runs (8 atoms): 10 s (36 k-points) and 19 s (144 k-points) on 4 vCPUs (Intel Xeon).", "r²SCAN single point with band energies (8 atoms, 75 k-points, bands at 68 k-points): 14 s on 16 vCPUs (Intel Xeon).", "r²SCAN single point with band energies (8 atoms, 75 k-points, bands at 21 k-points): 24 s on 4 vCPUs (Intel Xeon).", "HSE06 single point with band energies, 2 runs (8 atoms, 75 k-points): 39 s (bands at 4 k-points) and 69 s (bands at 5 k-points) on 16 vCPUs (Intel Xeon).", "r²SCAN+SOC single point with band energies (8 atoms, 75 k-points, with a search for the band edges over many further k-points): 18 s on 16 vCPUs (Intel Xeon).", "r²SCAN+SOC ground state and band symmetries (8 atoms, 4×4×4 k-mesh): 48 s on 16 vCPUs (Intel Xeon).", "r²SCAN+SOC single point with independent-particle optics (8 atoms, 108 k-points, 2,916-point k-mesh for the optics, 216 bands): 5.8 min on 16 vCPUs (Intel Xeon).", "r²SCAN single point with independent-particle optics (8 atoms, 108 k-points, 2,916-point k-mesh for the optics, 108 bands): 1.7 min on 16 vCPUs (Intel Xeon).", "r²SCAN single point with independent-particle optics (8 atoms, 108 k-points, 108 bands, k·p interpolation between the k-points): 89 s on 4 vCPUs (Intel Xeon).", "Together these used 3.0 vCPU-hours."]}}